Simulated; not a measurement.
{"formula": "C8H5F6NO4S2", "space_group": "Fdd2", "property": "band gap", "method": {"name": "HSE06, without phonons or spin–orbit coupling, but for the values that name the coupling", "program": "dft", "known_error": "In our tests on crystals of molecules or rare-gas atoms, HSE06's gap was 2 to 4.6 eV narrower than our G₀W₀'s and 3.8 narrower than one measured band gap, though 0.3 above one edge of absorption."}, "notes": ["HSE06's band edges were sought on its k-mesh, at points where the ground state's bands lie at or near their edges, and where its own levels pointed to a narrower gap. So a place that symmetry doesn't fix is usually taken from those bands, and is only rough.", "Coordinates of k are in the reciprocal axes of the conventional cell."], "values": {"band_gap_eV": 5.36, "gap_type": "direct", "valence_top_at": "near k = (0.5, 0, 0)", "conduction_bottom_at": "near k = (0.5, 0, 0)", "least_direct_gap_eV": 5.36, "band_gap_with_spin_orbit_eV": 5.36}, "structure": {"cell": {"a": 5.444, "b": 24.307, "c": 18.164}, "sites": [["C", "8a", 0, 0, 0], ["C", "8a", 0, 0, 0.1517], ["C", "16b", 0.0542, 0.1055, 0.2888], ["C", "16b", 0.0572, 0.2752, 0.3646], ["C", "16b", 0.0589, 0.2751, 0.2881], ["H", "8a", 0, 0, 0.9405], ["H", "16b", 0.0894, 0.2055, 0.758], ["H", "16b", 0.091, 0.2059, 0.8951], ["O", "16b", 0.0247, 0.2215, 0.5987], ["O", "16b", 0.0975, 0.3173, 0.9764], ["N", "8a", 0, 0, 0.2318], ["S", "16b", 0.0831, 0.2023, 0.5269], ["F", "16b", 0.0087, 0.3403, 0.5805], ["F", "16b", 0.0679, 0.3539, 0.8216], ["F", "16b", 0.1341, 0.1221, 0.2236]], "relaxed_in": "r²SCAN+rVV10", "starting_structure": "a measured one from the Crystallography Open Database"}, "ground_state": {"method": "r²SCAN+rVV10", "program": "dft", "energy_above_hull_meV_per_atom": 326, "band_gap_eV": 4.61, "magnetic_order": "none"}, "notes_on_the_results": {"notes": ["The conduction bands are as low at the zone-boundary point k = (0.5, 0.5, 0.5), to within 0.01 eV.", "Spin–orbit coupling doesn't change the gap in r²SCAN on this structure, and so is taken not to change HSE06's.", "The remaining notes are on the crystal's structure and ground state.", "Its volume ends 6% smaller than in the measured structure from which it began. The calculation leaves out thermal and zero-point expansion."]}, "run_times": {"this_property": ["HSE06 single point with band energies (52 atoms, 10 k-points, bands at 5 k-points): 1.7 min on 16 vCPUs (Intel Xeon).", "r²SCAN single point (52 atoms, 20 k-points): 41 s on 4 vCPUs (Intel Xeon).", "r²SCAN single point (52 atoms, 81 k-points): 39 s on 16 vCPUs (Intel Xeon).", "r²SCAN single point with band energies, 2 runs (52 atoms, 20 k-points): 51 s (bands at 48 k-points) and 55 s (bands at 28 k-points) on 16 vCPUs (Intel Xeon).", "r²SCAN+SOC single point with band energies (52 atoms, 20 k-points, with a search for the band edges over many further k-points): 3.8 min on 16 vCPUs (Intel Xeon).", "Together these used 2.2 vCPU-hours.", "Of these, the runs added for a study of the band edges with spin–orbit coupling (methods run: r²SCAN, r²SCAN+SOC) used 1.7 vCPU-hours.", "A calculation may also rest on runs that weren't added for it."]}}